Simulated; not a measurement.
{"material": "amorphous Al₄₂Si₃₆Hf₂₂ oxynitride with 21% N", "family": "amorphous high-κ oxides", "design": {"base": "Al", "second": "Si", "second_percent": 36, "third": "Hf", "third_percent": 22, "fourth": null, "fourth_percent": 0, "nitrogen": 21}, "nominal_atomic_percent": {"Al": 16.03, "Hf": 8.4, "N": 12.98, "O": 48.85, "Si": 13.74}, "method": "One cell of this glass, which learned potentials quenched from the melt and DFT then relaxed. One cell's values scatter about the glass's. Springs kept the hot anions from pairing. So fast a quench leaves more disorder than a real glass has, and the composition may really crystallise or unmix. VASP then calculated the cells in r²SCAN+rVV10 at one k-point, without spin. A cell counts as relaxed if no force is over 0.15 eV/Å. A learned potential proposes how the ions follow a strain or a field, and directions in which it slides are pinned. That can leave one cell's modulus a fifth too high. The moduli are Voigt's averages, an upper bound. Neighbours are counted within 1.32 times the cation's usual distance to its three nearest anions, and their means are over the cations. The mean bond length averages each kind of bond's median. The formation energy is from the elements' crystals and molecules, whose runs had their own cutoff and k-meshes, with no correction. The electrons' responses are plain r²SCAN's. The spectrum is of independent electrons on a finer mesh, with the empty bands raised by HSE06's shift. Tauc's line is fitted where α is 30,000 to 200,000 per cm, and no gap is given where it ends well below the cells' lowest transitions. The index is at 633 nm, from ε∞ in a finite field, with that spectrum's dispersion.", "check_against_measurements": {"summary": "Against measurements on dense films and bulk glasses of oxides and oxynitrides, this method's mean error, and its root-mean-square error in a change, were: density 1% low and 5% (45 cases); Young's modulus 18% low and 21% (29 cases); index 1% high and 3% (34 cases); dielectric constant κ 3% low and 37% (76 cases); Tauc gap 13% low and 23% (31 cases, and 1 with no value). Over amorphous materials of all sorts, they were 1% high and 2% for 50 bond lengths, and 1% high and 13% for 53 coordination numbers. No formation energy or thermal conductivity was compared.", "properties": {"density": {"bar": "met", "least_change_taken_as_resolved": "12%"}, "Young's modulus": {"bar": "missed, with an error in a change of 21% (23% among films), against a bar of 11% and 64% for predicting no change", "least_change_taken_as_resolved": "26%"}, "refractive index": {"bar": "missed, with an error in a change of 4.1% among films, against a bar of 3.5% and 19% for predicting no change", "least_change_taken_as_resolved": "7%"}, "dielectric constant κ": {"bar": "missed, with an error in a change of 37% (45% among films), against a bar of 15% and 90% for predicting no change", "least_change_taken_as_resolved": "57%"}, "Tauc gap": {"bar": "missed, with an error in a change of 23%, against a bar of 9% and 39% for predicting no change", "least_change_taken_as_resolved": "26%"}, "mean bond length": {"bar": "missed, with an error in a change of 2.7% among films, against a bar of 2% and 22% for predicting no change", "least_change_taken_as_resolved": "4%"}, "mean coordination number": {"bar": "missed, with an error in a change of 13% (15% among films), against a bar of 10% and 69% for predicting no change", "least_change_taken_as_resolved": "17%"}}}, "atoms_in_the_cell": {"Al": 16, "Hf": 8, "N": 12, "O": 48, "Si": 13}, "density_g_per_cm3": 4.525, "youngs_modulus_gpa": 138.756, "mean_coordination": 4.595, "mean_bond_length_angstrom": 1.848, "formation_energy_ev_per_atom": -2.793, "bulk_modulus_gpa": 109.858, "shear_modulus_gpa": 53.803, "failures": [], "structure_from_the_learned_potential": {"cubic_cell_side_angstrom": 10.533, "positions_angstrom": {"Al": [[8.801, 9.719, 6.023], [5.691, 10.401, 7.736], [2.811, 9.214, 8.064], [6.162, 1.738, 5.931], [8.199, 1.241, 1.808], [5.222, 7.932, 9.614], [9.074, 1.853, 5.639], [3.976, 4.115, 0.942], [4.985, 1.398, 2.035], [1.343, 0.162, 6.341], [3.46, 10.18, 0.488], [0.706, 10.501, 9.292], [7.333, 3.335, 3.419], [3.326, 6.274, 5.173], [10.211, 3.982, 2.081], [1.199, 3.095, 5.455]], "Hf": [[5.84, 8.872, 2.02], [7.346, 3.611, 0.429], [3.985, 9.74, 4.838], [8.663, 8.937, 9.082], [1.898, 3.074, 8.612], [0.752, 0.963, 3.46], [0.614, 5.916, 9.818], [8.046, 1.532, 8.571]], "N": [[1.576, 7.375, 0.442], [4.756, 10.331, 2.904], [9.467, 7.304, 10.512], [7.899, 7.529, 2.423], [3.485, 2.159, 8.62], [8.61, 3.179, 2.118], [5.365, 3.422, 10.483], [4.272, 8.453, 0.619], [1.794, 9.895, 4.342], [10.511, 8.508, 2.557], [6.009, 1.73, 8.053], [8.614, 8.24, 7.156]], "O": [[8.417, 9.232, 4.41], [1.314, 2.046, 6.856], [1.066, 4.773, 5.683], [8.045, 5.482, 7.14], [3.549, 4.877, 4.141], [7.416, 5.539, 0.611], [2.526, 3.267, 0.352], [5.478, 7.311, 3.142], [7.12, 6.922, 5.152], [3.591, 5.534, 6.715], [6.578, 1.984, 2.39], [2.721, 8.009, 2.669], [1.501, 7.031, 4.588], [6.928, 7.979, 10.364], [4.671, 9.144, 8.411], [0.726, 2.504, 2.034], [9.618, 6.493, 5.315], [3.076, 10.305, 6.605], [10.198, 0.308, 5.613], [10.358, 4.907, 8.238], [3.967, 7.89, 5.238], [3.652, 5.787, 1.252], [2.397, 2.442, 4.332], [7.542, 2.511, 4.951], [4.132, 2.977, 2.451], [2.385, 5.091, 8.999], [9.123, 2.879, 7.104], [4.752, 0.908, 0.248], [0.072, 4.587, 0.488], [7.955, 1.567, 0.057], [5.561, 0.021, 5.946], [10.391, 9.593, 0.03], [4.949, 2.634, 4.975], [2.467, 7.486, 8.122], [7.086, 10.07, 8.801], [10.352, 2.493, 4.541], [9.547, 0.404, 2.747], [0.847, 1.707, 9.907], [2.433, 10.045, 9.638], [1.014, 9.682, 7.732], [8.119, 3.67, 9.1], [4.755, 6.406, 8.983], [0.101, 5.191, 3.232], [7.68, 9.945, 1.849], [9.534, 0.191, 8.611], [6.799, 4.984, 3.409], [2.246, 0.666, 1.497], [7.925, 0.692, 6.507]], "Si": [[0.362, 5.802, 4.669], [7.976, 6.998, 0.771], [0.186, 8.215, 0.858], [8.924, 4.335, 7.842], [6.871, 6.583, 3.579], [8.327, 6.826, 6.236], [8.82, 9.127, 2.869], [3.806, 3.303, 4.069], [1.635, 2.019, 0.794], [3.084, 7.291, 1.227], [3.388, 6.157, 8.165], [4.932, 2.175, 9.39], [1.421, 8.404, 3.564]]}}, "structure_relaxed_by_dft": {"cubic_cell_side_angstrom": 10.507, "positions_angstrom": {"Al": [[8.784, 9.707, 6.013], [5.686, 10.371, 7.724], [2.813, 9.182, 8.033], [6.137, 1.745, 5.934], [8.193, 1.251, 1.805], [5.214, 7.903, 9.589], [9.043, 1.862, 5.622], [3.963, 4.098, 0.942], [4.978, 1.402, 2.016], [1.356, 0.149, 6.304], [3.45, 10.143, 0.48], [0.708, 10.464, 9.252], [7.317, 3.337, 3.414], [3.307, 6.256, 5.167], [10.206, 3.975, 2.078], [1.176, 3.101, 5.452]], "Hf": [[5.843, 8.851, 1.997], [7.329, 3.592, 0.44], [4.0, 9.707, 4.831], [8.651, 8.916, 9.073], [1.913, 3.045, 8.583], [0.745, 0.978, 3.478], [0.633, 5.898, 9.787], [8.044, 1.534, 8.545]], "N": [[1.579, 7.366, 0.438], [4.751, 10.305, 2.884], [9.441, 7.276, 10.501], [7.869, 7.513, 2.427], [3.482, 2.106, 8.582], [8.605, 3.18, 2.128], [5.347, 3.408, 10.458], [4.261, 8.423, 0.61], [1.796, 9.877, 4.358], [10.485, 8.489, 2.56], [6.001, 1.733, 8.024], [8.588, 8.223, 7.142]], "O": [[8.381, 9.227, 4.406], [1.308, 2.029, 6.836], [1.051, 4.776, 5.706], [7.987, 5.467, 7.104], [3.516, 4.866, 4.125], [7.366, 5.525, 0.622], [2.528, 3.244, 0.336], [5.439, 7.309, 3.128], [7.066, 6.927, 5.146], [3.595, 5.484, 6.693], [6.567, 2.006, 2.357], [2.711, 7.993, 2.667], [1.5, 7.025, 4.601], [6.907, 7.969, 10.351], [4.668, 9.11, 8.387], [0.731, 2.494, 2.032], [9.565, 6.48, 5.275], [3.09, 10.284, 6.594], [10.18, 0.325, 5.574], [10.298, 4.961, 8.215], [3.96, 7.862, 5.256], [3.64, 5.765, 1.253], [2.366, 2.434, 4.322], [7.505, 2.513, 4.947], [4.108, 2.962, 2.444], [2.394, 5.056, 8.976], [9.115, 2.893, 7.082], [4.749, 0.888, 0.236], [0.083, 4.558, 0.473], [7.965, 1.572, 0.056], [5.571, 0.013, 5.933], [10.363, 9.566, 0.022], [4.91, 2.61, 4.97], [2.471, 7.45, 8.102], [7.078, 10.055, 8.792], [10.304, 2.526, 4.528], [9.524, 0.419, 2.746], [0.847, 1.687, 9.873], [2.428, 10.003, 9.606], [1.017, 9.636, 7.691], [8.093, 3.668, 9.083], [4.763, 6.371, 8.962], [0.138, 5.182, 3.225], [7.673, 9.928, 1.83], [9.522, 0.182, 8.569], [6.753, 4.975, 3.406], [2.249, 0.648, 1.49], [7.918, 0.7, 6.501]], "Si": [[0.361, 5.799, 4.67], [7.951, 6.976, 0.777], [0.185, 8.191, 0.862], [8.882, 4.341, 7.823], [6.831, 6.576, 3.573], [8.285, 6.821, 6.215], [8.8, 9.115, 2.869], [3.779, 3.291, 4.058], [1.632, 2.002, 0.788], [3.081, 7.273, 1.229], [3.395, 6.121, 8.14], [4.923, 2.161, 9.368], [1.421, 8.399, 3.57]]}}, "run_times": ["melt and quench on the learned potential PET-MAD-S 1.6 (with VASP's single points, to correct its pressure), 6 runs (97 to 102 atoms): 4,806 to 5,328 s each on 4 vCPUs (AMD EPYC).", "r²SCAN+rVV10 relaxation in VASP, 6 runs (97 to 102 atoms): 214 to 537 s each on 16 vCPUs (AMD EPYC, Intel Xeon).", "r²SCAN response to a field in VASP, 4 runs (100 to 102 atoms): 804 to 1,697 s each on 16 vCPUs (AMD EPYC, Intel Xeon).", "r²SCAN+rVV10 force constants in VASP, 4 runs (100 to 102 atoms): 404 to 548 s each on 16 vCPUs (AMD EPYC, Intel Xeon).", "r²SCAN+rVV10 elastic constants in VASP, 6 runs (97 to 102 atoms): 820 to 1,066 s each on 16 vCPUs (AMD EPYC, Intel Xeon).", "HSE06 levels in VASP, 4 runs (100 to 102 atoms): 183 to 215 s each on 16 vCPUs (AMD EPYC).", "r²SCAN optical spectrum in VASP, 4 runs (100 to 102 atoms): 332 to 666 s each on 16 vCPUs (AMD EPYC, Intel Xeon)."]}